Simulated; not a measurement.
{"formula": "Hf2Au", "space_group": "I4/mmm", "property": "relaxed structure and ground state", "method": {"name": "LAK", "program": "VASP 6.6.1", "in_general": "The crystal is relaxed with density functional theory in VASP, a plane-wave PAW code, using LAK, a meta-GGA functional, with spin. DFT starts from a learned potential's guess (PET-MAD or PET-OMat) where that lies near the starting structure, and from the starting structure too where the guess goes far. A few collinear magnetic orders are tried wherever a moment survives, and the relaxation keeps the starting symmetry unless such an order lowers it. All this is at 0 K, for perfectly ordered crystals, without zero-point energy, spin–orbit coupling, a Hubbard U or long-range dispersion forces. VASP gives the energies, forces and stresses, and our own optimiser moves the atoms and the cell, with the stress corrected for the finite cutoff."}, "values": {"volume_Å3_per_atom": 21.07, "density_g_per_cm3": 14.55, "formation_energy_eV_per_atom": -0.396, "band_gap_eV": 0.0, "magnetic_order": "none"}, "structure": {"cell": {"a": 3.267, "c": 11.848}, "sites": [["Hf", "4e", 0, 0, 0.3377], ["Au", "2a", 0, 0, 0]], "relaxed_in": "LAK", "starting_structure": "a measured one from the Crystallography Open Database", "before_relaxation": {"space_group": "I4/mmm", "cell": {"a": 3.231, "c": 11.606}, "sites": [["Hf", "4e", 0, 0, 0.34], ["Au", "2a", 0, 0, 0]]}}, "measured": ["Measured at an unlisted temperature: a = 3.231 Å and c = 11.606 Å (Transactions of the Metallurgical Society of AIME 224, 195, 1962; COD 1510176). The relaxed volume is 4.4% larger. In the measured cell, the relaxed fractional coordinates put every atom within 0.03 Å of its measured place."], "notes_on_the_results": {"notes": ["Relaxed Hf₂Au: space group I4/mmm, 3 atoms in the primitive cell, 21.07 Å³ per atom, 14.55 g/cm³", "Neighbours: Hf has 4 Au at 3.01 Å and 8 Hf (4 at 3.11 and 4 at 3.27 Å) [cuboctahedron]. Au has 8 Hf at 3.01 Å and 4 Au at 3.27 Å [cuboctahedron].", "Formation energy: −0.396 eV per atom, from hcp Hf (space group P6_3/mmc) and fcc Au (space group Fm-3m).", "Magnetism: no moments. No lower state came from starting with parallel spins.", "Band gap (LAK): none, so it is a metal. The density of states at the Fermi level, averaged over about 0.1 eV, is 0.26 per eV per atom."]}, "run_times": {"this_calculation": ["VASP, LAK single point, 3 runs (3 atoms, light settings): from 37 s (400 k-points) to 7.9 min (72 k-points, spin-polarised) on 4 vCPUs (AMD EPYC), summing to 12 min.", "The learned potential PET-OMat, finite-difference Hessian to precondition DFT's relaxation, 2 runs (3 atoms): 10 to 13 s each on 4 vCPUs (Intel Xeon).", "VASP, LAK relaxation (3 atoms, 400 k-points, 4 steps): 2.6 min on 4 vCPUs (AMD EPYC).", "VASP, LAK relaxation (3 atoms, 1,728 k-points, 4 steps): 2.5 min on 16 vCPUs (AMD EPYC).", "VASP, LAK single point with band energies (3 atoms, 800 k-points, bands at 172 k-points): 2.8 min on 4 vCPUs (AMD EPYC).", "Together these used 1.9 vCPU-hours."]}}